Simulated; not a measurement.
{"formula": "Sc2GeSe", "space_group": "R-3m", "property": "phonon spectrum", "method": {"name": "harmonic phonons by finite displacements in r²SCAN", "program": "The DFT code for the forces and phonopy 4.13 for the interpolation, with our own scripts for the force constants and sums", "known_error": "In our tests on crystals that r²SCAN makes metals without moments, the entropy at 298 K was typically 2% from the measured one and at worst 13% too low (13 crystals), the highest optical frequency at Γ, without any longitudinal shift, typically 4% and at worst 14% (14), and the zone's boundary wasn't tested."}, "notes": ["The force constants are from frozen waves at 4 distinct wavevectors, on a superlattice that is at least 7 Å across.", "The electrons are smeared by 0.15 eV, which weakens any anomaly that comes from the Fermi surface.", "On a superlattice under 10 Å across the displacements may be off by 5% or more, since it has few of the long waves on which they rest.", "The sums over the modes are given whether or not the crystal survives to each temperature, and leave out anharmonicity, thermal expansion and the electrons' part.", "The k-points can move a metal's low modes far: in our tests a denser mesh raised one by half in one metal, and made a large imaginary one real in another.", "An instability that the Fermi surface causes between the calculated wavevectors could be missed, as could a weak one to a uniform strain.", "The Debye temperature is that of a Debye spectrum with the same mean frequency, and can lie far from the usual one, which rests on the sound waves.", "The dispersion's lines are in the reciprocal axes of the conventional cell, and run from Γ up to the wave that doubles the primitive cell. A point with * is interpolated, which is least sure for the lowest branches, and can make a real mode imaginary. On a superlattice under 10 Å across, a low mode with * can be off by half or more, as one was in our test of HfVGe.", "Wavevectors q are in the reciprocal axes of the conventional cell."], "values": {"has_imaginary_modes": false, "highest_frequency_cm-1": 283, "optical_frequencies_at_gamma_cm-1": [146, 146, 181, 181, 185, 225, 225, 247, 261], "frequencies_at_zone_boundary_cm-1": {"q = (0, 0, 3/2)": [82, 82, 99, 99, 125, 134, 197, 197, 222, 222, 232, 283], "q = (0, 1/2, 1)": [105, 105, 130, 146, 151, 180, 182, 192, 212, 234, 245, 266], "q = (1/2, 0, 1/2)": [124, 128, 137, 142, 155, 158, 187, 206, 218, 234, 241, 259]}, "dispersion_cm-1": {"(ζ, 0, 0)": {"ζ = 0": [0, 0, 0, 146, 146, 181, 181, 185, 225, 225, 247, 261], "ζ = 3/8*": [116, 124, 125, 134, 148, 163, 186, 205, 219, 232, 242, 261], "ζ = 3/4*": [83, 91, 119, 140, 152, 173, 173, 198, 227, 230, 242, 255], "ζ = 9/8*": [71, 76, 111, 112, 122, 165, 191, 195, 221, 225, 236, 273], "ζ = 3/2": [105, 105, 130, 146, 151, 180, 182, 192, 212, 234, 245, 266]}, "(ζ, ζ, 0)": {"ζ = 0": [0, 0, 0, 146, 146, 181, 181, 185, 225, 225, 247, 261], "ζ = 1/6*": [91, 108, 133, 135, 142, 158, 189, 196, 228, 229, 245, 253], "ζ = 1/4*": [118, 127, 134, 144, 153, 168, 183, 197, 233, 234, 244, 245], "ζ = 1/3*": [127, 131, 137, 140, 158, 161, 194, 207, 224, 230, 245, 245], "ζ = 1/2": [105, 105, 130, 146, 151, 180, 182, 192, 212, 234, 245, 266]}, "(0, 0, ζ)": {"ζ = 0": [0, 0, 0, 146, 146, 181, 181, 185, 225, 225, 247, 261], "ζ = 3/8*": [23, 23, 35, 140, 140, 183, 184, 184, 225, 225, 241, 267], "ζ = 3/4*": [46, 46, 68, 127, 127, 173, 190, 190, 224, 224, 235, 275], "ζ = 9/8*": [67, 67, 100, 111, 111, 155, 195, 195, 223, 223, 232, 281], "ζ = 3/2": [82, 82, 99, 99, 125, 134, 197, 197, 222, 222, 232, 283]}}, "density_of_states": {"bin_width_cm-1": 20, "percent_of_modes": [0, 0, 1, 1, 3, 9, 16, 13, 7, 12, 6, 16, 13, 2, 0]}, "mean_frequency_cm-1": 177, "mean_frequency_by_element_cm-1": {"Sc": 196, "Ge": 173, "Se": 143}, "debye_temperature_of_the_mean_frequency_K": 339, "widest_gap_cm-1": 0, "zero_point_energy_meV_per_atom": 32.9, "vibrational_free_energy_meV_per_atom": {"50 K": 33, "100 K": 30, "200 K": 14, "298 K": -14, "600 K": -140, "1000 K": -366}, "vibrational_entropy_J_per_K_mol_atoms": {"50 K": 1.9, "100 K": 8.9, "200 K": 21.9, "298 K": 31.0, "600 K": 47.8, "1000 K": 60.4}, "isochoric_heat_capacity_J_per_K_mol_atoms": {"50 K": 5.4, "100 K": 15.0, "200 K": 21.7, "298 K": 23.4, "600 K": 24.5, "1000 K": 24.8}, "isochoric_specific_heat_at_298_K_J_per_g_K": 0.387, "mean_on_site_force_constant_N_per_m": {"Sc": 108, "Ge": 142, "Se": 100}, "rms_displacement_along_one_axis_at_298_K_Å": {"Sc": 0.079, "Ge": 0.073, "Se": 0.076}, "rms_displacement_along_one_axis_at_0_K_Å": {"Sc": 0.046, "Ge": 0.039, "Se": 0.04}, "rms_displacement_by_axis_at_298_K_Å": {"Sc": {"c": 0.08, "perpendicular to c": 0.079}, "Ge": {"c": 0.073, "perpendicular to c": 0.073}, "Se": {"c": 0.076, "perpendicular to c": 0.076}}}, "structure": {"cell": {"a": 3.874, "c": 19.297}, "sites": [["Sc", "6c", 0, 0, 0.2547], ["Ge", "3a", 0, 0, 0], ["Se", "3b", 0, 0, 0.5]], "relaxed_in": "r²SCAN", "starting_structure": "a calculated one from the Alexandria database"}, "ground_state": {"method": "r²SCAN", "program": "dft", "energy_above_hull_meV_per_atom": 2, "magnetic_order": "none"}, "notes_on_the_results": {"notes": ["The zone's boundary is listed only where a wave doubles the cell. The softest mode there has 52% of its kinetic energy on Ge and 48% on Sc, and moves the atoms mostly perpendicular to c. Ge moves furthest.", "The spectrum has no gap wider than 6 cm⁻¹."]}, "run_times": {"this_property": ["r²SCAN single point (4 atoms, 2,048 k-points): 11 s on 4 vCPUs (AMD EPYC).", "r²SCAN single point, 18 runs: from 28 s (4 atoms, 2,048 k-points) to 2.1 min (8 atoms, 1,024 k-points) on 16 vCPUs (Intel Xeon), summing to 20 min.", "phonopy, phonon spectrum and thermal properties from given force constants (4 atoms): 2 s on 4 vCPUs (AMD EPYC).", "phonopy, phonon density of states from given force constants (4 atoms): 1 s on 4 vCPUs (AMD EPYC).", "phonopy, phonon dispersion from given force constants (4 atoms): 2 s on 4 vCPUs (AMD EPYC).", "Together these used 5.5 vCPU-hours."]}}